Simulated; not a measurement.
{"material": "amorphous SiO₂/largely crystalline HfO₂ with an oxide layer of 75% Zr and 25% Nd", "family": "dipole layers between amorphous silica and largely crystalline hafnia", "design": {"dopant": "Zr", "codopant": "Nd", "share": 25}, "added_cations_1e14_per_cm2": {"Nd": 1.81, "Zr": 5.44}, "method": "Learned potentials made this structure. NEP89 quenched the two films, and PET-MAD relaxed them, and then, with every mass set to 25 u, melted the middle of the stack at 5000 K, held it at 3200 K for 4.5 ps, cooled it to 1400 K in 9 ps and then to 100 K, and relaxed it. r²SCAN in our DFT code at 500 eV (PAW, Γ point, dipole correction) then relaxed it for up to 12 steps, towards 0.12 eV/Å. Atoms tagged 0 stayed where the potentials put them, and those tagged 2 moved as one body. The undoped stacks' and crystalline oxides' values were calculated beforehand in our DFT code, with the same PAW files. A threshold shift is the vacuum step of a blank, which is the same stack with a layer of HfO₂, less this stack's. The learned potential is poor for open 4f shells, so it melted La in place of Nd, and only the DFT relaxation tells the two apart. There Nd is trivalent, with its 4f electrons held in the core, so their levels are left out of the gap.", "check_against_measurements": "This method missed its check: for six elements, differences between mean shifts were 0.32 V off, where 0.25 was allowed and predicting no change gives 0.44. That supports a large change's direction, and not its size. The other quantities are unchecked. No measured shift was compared for Nd. No measured shift was compared for Zr.", "limits": "There is no silicon channel, gate metal or fixed charge, and the layer was put at the interface by hand. The potentials have no explicit long-range electrostatics. PET-MAD's energies favour large dipoles more than r²SCAN's do, so it probably exaggerates differences between layers. The slab's free faces can set its gap. The melt's height is fixed by an assumed volume for each oxide, which the added thickness mostly repeats.", "note": "This is one small glass. Its step scatters from glass to glass by 0.6 to 1.2 V, depending on the layer, so only the mean of many is a prediction. A state's shares are as our DFT code divides it among the atoms, and another division would give other shares.", "caution": "Some of these results are doubtful; see the notes after them.", "zero_of_the_shifts": "The blank only adds HfO₂ to HfO₂, which should shift nothing, yet its vacuum step lies 0.26 ± 0.05 V from that of the stack with no layer, for an unknown cause. So the zero of these shifts is unsure by about that much, and those from the blank were mostly more negative than the measured ones. This layer's mean shift is negative from the blank and positive from the stack with no layer, so the calculation doesn't show which way it moves a threshold.", "threshold_shift_of_all_cells_V": {"mean": -0.208, "standard_error": 0.073, "cells": 128, "mean_from_the_stack_with_no_layer": 0.056}, "r2SCAN": {"vacuum_step_hafnia_less_silica_eV": -0.807, "slab_gap_eV": 3.888, "highest_filled_state_shares": {"O": 0.95, "Si": 0.0, "Hf": 0.05, "Nd": 0.0, "Zr": 0.0}, "lowest_empty_state_shares": {"O": 0.4, "Si": 0.01, "Hf": 0.19, "Nd": 0.12, "Zr": 0.28}, "threshold_shift_V": -0.81, "largest_force_left_eV_per_angstrom": 0.104, "dopants": {"Nd": {"effective_coordination_number": 5.22, "oxygen_bond_angstrom": 2.433, "share_of_its_oxygens_on_Si": 0.27, "share_of_its_oxygens_on_Hf": 0.55}, "Zr": {"effective_coordination_number": 5.09, "oxygen_bond_angstrom": 2.067, "share_of_its_oxygens_on_Si": 0.36, "share_of_its_oxygens_on_Hf": 0.52}}, "Si_O_Si_bridges": 42, "oxygens_on_one_Si": 12, "O_O_bonds": 0}, "structure_from_the_learned_potentials": {"cell_angstrom": [10.5, 10.5, 29.0], "elements": "O O O O Si O Si O O O O O Si O O Si Si Si O Si Si O O O Si O Si O O Si O O O Si O O O O O Si Si O O Si O O O O O Si Si O O O O O O Si Si O Si O O O Si Si O O Si O O Si O O Hf Hf O O O O O O O O O Hf Hf O Hf O Hf Hf Hf Hf O O Hf O Hf O O O O O O O O Hf Hf O Hf Hf Hf O O O Hf O O O O O O Hf O Hf O O O O O O Hf Hf O O O Hf O O O O Hf Hf O O O O O O Nd O Zr O O Zr O O O O Zr Zr Zr O O Zr Nd", "tags": "10110000110111101011100100001110110111110001000101110100000011100101001011211212112221121211122221221211121222221122222121121111121221211112221211111111111111111111111", "positions_angstrom": [[6.06, 0.016, 12.139], [8.443, 6.073, 7.659], [7.17, 4.522, 12.054], [6.513, 2.098, 10.643], [9.724, 2.888, 8.14], [2.887, 0.908, 7.844], [4.263, 3.494, 6.812], [10.034, 6.24, 5.649], [2.284, 0.3, 10.406], [3.447, 9.027, 8.781], [4.219, 4.968, 6.145], [3.474, 7.103, 10.747], [3.785, 3.754, 9.962], [7.599, 4.151, 9.493], [5.553, 7.314, 9.715], [7.697, 0.242, 5.67], [3.314, 0.111, 9.166], [8.454, 5.959, 6.026], [0.73, 2.661, 10.703], [3.634, 2.706, 12.697], [10.438, 0.539, 16.026], [3.634, 6.554, 8.007], [2.22, 6.694, 5.843], [1.546, 9.321, 12.503], [1.938, 1.7, 6.758], [7.77, 4.581, 5.435], [6.352, 8.117, 5.929], [4.83, 7.526, 5.785], [8.856, 6.222, 10.368], [6.088, 0.531, 10.588], [8.806, 2.715, 11.577], [3.028, 2.708, 6.056], [8.917, 8.77, 8.741], [8.706, 5.304, 9.063], [8.655, 2.882, 6.953], [9.298, 1.756, 9.24], [5.427, 6.537, 12.451], [4.497, 3.951, 13.224], [3.899, 2.567, 11.078], [9.874, 1.831, 10.748], [7.491, 9.409, 8.313], [9.236, 10.458, 5.226], [0.541, 7.594, 7.744], [1.087, 9.986, 11.111], [6.641, 9.567, 5.197], [3.904, 3.24, 8.405], [10.012, 4.357, 8.775], [6.998, 10.019, 9.73], [6.643, 8.289, 7.512], [3.986, 7.588, 9.204], [7.437, 3.372, 10.924], [0.719, 8.853, 10.021], [7.672, 0.173, 7.304], [10.241, 0.377, 11.364], [0.144, 10.117, 7.511], [0.609, 8.67, 5.342], [5.844, 3.1, 6.641], [0.024, 8.908, 8.592], [0.727, 7.261, 6.143], [7.322, 1.73, 5.118], [1.361, 3.889, 11.522], [2.4, 4.502, 10.416], [4.954, 4.833, 10.319], [1.306, 0.767, 5.586], [0.179, 10.134, 5.881], [5.002, 6.328, 10.921], [0.671, 2.4, 7.559], [0.291, 4.93, 12.114], [3.73, 6.478, 6.41], [7.495, 7.1, 5.383], [4.734, 0.533, 9.725], [7.357, 3.101, 6.024], [8.018, 5.56, 14.234], [9.581, 2.244, 20.082], [7.425, 7.157, 23.454], [8.836, 6.198, 15.99], [9.982, 7.888, 15.826], [8.573, 1.908, 23.882], [9.474, 0.088, 17.34], [8.899, 3.659, 22.069], [5.031, 1.894, 20.268], [9.73, 6.04, 17.836], [3.323, 5.404, 23.88], [0.926, 3.655, 21.876], [0.886, 8.907, 23.835], [9.553, 0.379, 19.454], [7.343, 2.729, 16.261], [8.574, 8.906, 23.882], [5.897, 3.69, 19.697], [6.174, 3.66, 21.87], [2.182, 9.75, 17.994], [9.148, 4.089, 18.868], [9.842, 7.246, 19.457], [7.426, 3.657, 23.456], [3.329, 8.911, 23.879], [6.133, 8.909, 23.824], [4.765, 8.91, 22.349], [4.062, 1.384, 13.525], [10.017, 8.908, 22.36], [3.328, 1.908, 23.878], [5.071, 9.297, 14.697], [3.645, 3.657, 22.061], [3.656, 0.349, 18.719], [0.257, 5.487, 15.445], [9.926, 9.101, 20.275], [3.649, 7.158, 22.069], [1.831, 7.704, 14.586], [4.764, 1.909, 22.349], [7.428, 0.156, 23.456], [0.884, 1.909, 23.837], [10.016, 1.908, 22.361], [2.178, 3.656, 23.459], [5.518, 10.5, 19.527], [1.029, 0.612, 18.973], [8.898, 7.161, 22.064], [6.128, 5.408, 23.826], [2.178, 7.157, 23.46], [6.175, 7.156, 21.868], [0.927, 7.16, 21.875], [7.304, 7.753, 16.209], [3.648, 0.16, 22.062], [4.972, 5.412, 20.288], [7.949, 7.811, 18.938], [2.183, 0.157, 23.461], [9.443, 7.604, 12.914], [6.196, 6.921, 19.631], [7.414, 5.128, 19.487], [0.637, 3.527, 18.286], [1.4, 10.37, 16.284], [0.881, 5.412, 23.828], [2.264, 5.518, 17.178], [8.571, 5.41, 23.879], [4.762, 5.407, 22.351], [0.958, 3.817, 16.339], [6.132, 1.91, 23.823], [5.24, 6.468, 17.865], [9.986, 5.391, 20.238], [1.335, 7.104, 16.507], [5.112, 8.706, 20.207], [8.901, 0.157, 22.07], [0.927, 0.156, 21.88], [6.176, 0.157, 21.869], [7.63, 9.536, 17.184], [10.012, 5.411, 22.355], [5.968, 4.168, 15.993], [0.926, 8.089, 18.321], [7.218, 2.814, 18.331], [9.815, 10.372, 14.688], [2.085, 3.188, 12.817], [4.254, 3.618, 18.465], [2.283, 2.464, 19.617], [3.128, 8.251, 16.88], [5.846, 0.658, 14.032], [8.768, 4.1, 16.695], [10.429, 2.129, 15.869], [9.036, 5.781, 12.308], [7.536, 0.059, 19.041], [4.711, 6.285, 15.074], [5.712, 9.377, 17.7], [2.834, 3.34, 15.987], [0.13, 8.692, 13.983], [6.027, 4.879, 13.925], [5.106, 7.86, 16.379], [6.728, 2.504, 14.266], [7.046, 0.62, 16.008], [4.082, 4.677, 16.802], [3.67, 8.117, 13.271]]}, "structure_after_r2SCAN": {"cell_angstrom": [10.5, 10.5, 29.0], "elements": "O O O O Si O Si O O O O O Si O O Si Si Si O Si Si O O O Si O Si O O Si O O O Si O O O O O Si Si O O Si O O O O O Si Si O O O O O O Si Si O Si O O O Si Si O O Si O O Si O O Hf Hf O O O O O O O O O Hf Hf O Hf O Hf Hf Hf Hf O O Hf O Hf O O O O O O O O Hf Hf O Hf Hf Hf O O O Hf O O O O O O Hf O Hf O O O O O O Hf Hf O O O Hf O O O O Hf Hf O O O O O O Nd O Zr O O Zr O O O O Zr Zr Zr O O Zr Nd", "tags": "10110000110111101011100100001110110111110001000101110100000011100101001011211212112221121211122221221211121222221122222121121111121221211112221211111111111111111111111", "positions_angstrom": [[6.152, 0.21, 12.101], [8.443, 6.073, 7.659], [7.154, 4.564, 11.953], [6.416, 2.189, 10.443], [9.724, 2.888, 8.14], [2.887, 0.908, 7.844], [4.263, 3.494, 6.812], [10.034, 6.24, 5.649], [2.182, 0.42, 10.319], [3.359, 9.037, 8.775], [4.219, 4.968, 6.145], [3.431, 7.117, 10.734], [3.741, 3.795, 9.943], [7.604, 4.168, 9.435], [5.501, 7.387, 9.685], [7.697, 0.242, 5.67], [3.272, 0.122, 9.167], [8.454, 5.959, 6.026], [0.616, 2.688, 10.704], [3.537, 2.871, 12.693], [10.296, 0.894, 15.74], [3.634, 6.554, 8.007], [2.22, 6.694, 5.843], [1.603, 9.417, 12.433], [1.938, 1.7, 6.758], [7.77, 4.581, 5.435], [6.352, 8.117, 5.929], [4.83, 7.526, 5.785], [8.813, 6.283, 10.311], [6.085, 0.605, 10.534], [8.668, 2.614, 11.559], [3.028, 2.708, 6.056], [8.916, 8.778, 8.755], [8.713, 5.314, 9.048], [8.655, 2.882, 6.953], [9.274, 1.745, 9.213], [5.442, 6.614, 12.381], [4.308, 4.199, 13.163], [3.857, 2.647, 11.092], [9.793, 1.81, 10.74], [7.491, 9.409, 8.313], [9.236, 10.458, 5.226], [0.541, 7.594, 7.744], [1.073, 10.039, 11.058], [6.641, 9.567, 5.197], [3.904, 3.24, 8.405], [10.012, 4.357, 8.775], [6.972, 10.052, 9.701], [6.643, 8.289, 7.512], [3.927, 7.612, 9.193], [7.396, 3.387, 10.85], [0.738, 8.863, 10.006], [7.672, 0.173, 7.304], [10.192, 0.359, 11.345], [0.144, 10.117, 7.511], [0.609, 8.67, 5.342], [5.844, 3.1, 6.641], [0.024, 8.908, 8.592], [0.727, 7.261, 6.143], [7.322, 1.73, 5.118], [1.264, 3.944, 11.456], [2.325, 4.518, 10.346], [4.908, 4.89, 10.264], [1.306, 0.767, 5.586], [0.179, 10.134, 5.881], [4.985, 6.375, 10.878], [0.671, 2.4, 7.559], [0.206, 5.017, 12.011], [3.73, 6.478, 6.41], [7.495, 7.1, 5.383], [4.668, 0.476, 9.804], [7.357, 3.101, 6.024], [7.937, 5.755, 14.116], [9.432, 2.587, 19.803], [7.381, 7.52, 23.175], [8.713, 6.479, 15.856], [9.824, 8.23, 15.666], [8.529, 2.271, 23.603], [9.409, 0.397, 17.082], [8.855, 4.022, 21.79], [4.913, 2.241, 19.994], [9.924, 6.432, 17.566], [3.279, 5.767, 23.6], [0.882, 4.018, 21.597], [0.842, 9.27, 23.555], [9.516, 0.715, 19.179], [7.339, 2.963, 16.084], [8.53, 9.269, 23.603], [5.806, 4.022, 19.401], [6.13, 4.023, 21.59], [2.129, 10.151, 17.649], [9.195, 4.395, 18.743], [9.861, 7.615, 19.212], [7.382, 4.021, 23.176], [3.285, 9.274, 23.599], [6.089, 9.272, 23.544], [4.721, 9.273, 22.07], [4.01, 1.586, 13.537], [9.973, 9.271, 22.081], [3.284, 2.271, 23.599], [4.917, 9.435, 14.442], [3.601, 4.021, 21.782], [3.629, 0.729, 18.366], [0.073, 5.757, 15.177], [9.84, 9.453, 20.012], [3.605, 7.521, 21.79], [1.673, 7.894, 14.478], [4.72, 2.273, 22.069], [7.384, 0.519, 23.176], [0.84, 2.272, 23.558], [9.972, 2.272, 22.082], [2.134, 4.019, 23.18], [5.508, 10.861, 19.223], [0.985, 0.968, 18.701], [8.854, 7.524, 21.785], [6.084, 5.772, 23.547], [2.134, 7.521, 23.18], [6.131, 7.519, 21.588], [0.883, 7.524, 21.596], [7.174, 7.996, 15.939], [3.604, 0.523, 21.783], [4.936, 5.774, 20.019], [7.96, 8.08, 18.582], [2.139, 0.52, 23.181], [9.422, 7.794, 12.746], [6.142, 7.246, 19.356], [7.371, 5.393, 19.191], [0.61, 3.813, 18.056], [1.305, 10.823, 15.972], [0.837, 5.775, 23.548], [2.154, 5.779, 16.902], [8.527, 5.773, 23.599], [4.718, 5.77, 22.072], [0.831, 4.13, 16.103], [6.088, 2.274, 23.543], [5.183, 6.763, 17.64], [9.972, 5.755, 19.982], [1.181, 7.381, 16.39], [5.098, 9.074, 19.916], [8.857, 0.521, 21.79], [0.883, 0.52, 21.6], [6.132, 0.52, 21.59], [7.63, 9.72, 16.962], [9.968, 5.774, 22.075], [5.908, 4.402, 15.828], [0.9, 8.522, 18.124], [6.925, 2.933, 18.032], [9.708, 10.677, 14.418], [1.965, 3.272, 12.774], [4.119, 3.987, 18.225], [2.383, 2.737, 19.292], [3.025, 8.577, 16.66], [5.781, 0.806, 13.954], [8.633, 4.47, 16.671], [10.116, 2.495, 15.642], [8.998, 5.948, 12.26], [7.518, 0.294, 18.796], [4.485, 6.52, 14.942], [5.685, 9.674, 17.426], [2.686, 3.593, 15.74], [0.037, 8.945, 13.831], [6.02, 4.908, 13.764], [4.997, 8.149, 16.176], [6.612, 2.781, 14.096], [7.013, 0.844, 15.764], [3.964, 4.952, 16.472], [3.55, 8.045, 13.201]]}, "notes_on_the_results": {"known_limit": "Where our DFT code holds a lanthanide's 4f shell in the core, it uses pslibrary's PAW files with an added f projector. That projector was set by agreement with VASP, so a repeat in VASP isn't wholly independent. "}, "run_times": ["melt and quench of 2 cells with the learned potential PET-MAD, 64 runs (167 atoms): 2,151 to 5,577 s each on 4 vCPUs (AMD EPYC, Intel Xeon).", "r²SCAN relaxation in our DFT code, 128 runs (167 atoms): 138 to 775 s each on 16 vCPUs (AMD EPYC, Intel Xeon).", "HSE06 single point in our DFT code, 4 runs (167 atoms): 468 to 963 s each on 16 vCPUs (AMD EPYC, Intel Xeon)."]}